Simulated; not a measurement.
{"formula": "In3PaBr7", "space_group": "Cm", "property": "Bader charges", "method": {"name": "r²SCAN+rVV10, with Bader's analysis of the density", "program": "our DFT code", "known_error": "In our tests on over 100 crystals, our DFT code's and VASP's mean charges of an element differed by 0.01 e in the median, and by about 0.3 e at most, in perchlorates, where our DFT code's match a calculation with all the electrons."}, "notes": ["A Bader charge is not an oxidation state: in a salt it's usually smaller, and in an alloy it also counts how the atoms share the space.", "Our own script averages the atoms' charges, and gives any maximum of the density on a bond between two like atoms of a non-metal or metalloid to those atoms.", "The values leave out spin–orbit coupling.", "The remaining notes are on the crystal's structure and ground state.", "Few compounds of Pa have been made, so a missing competing phase is likelier than usual.", "A partly filled 5f shell has several states in r²SCAN, and a calculation can end in one that is up to 0.1 eV per atom above the lowest, with another gap and another ranking of the magnetic orders.", "r²SCAN puts the filled 5f levels of protactinium too high and the empty ones too low, so the real gap may be much wider than r²SCAN's, as it was by 1.5 to 2 eV in our tests of three dioxides.", "With spin–orbit coupling a gap in r²SCAN+rVV10 is usually too narrow, so it needn't be nearer the real one than the gap without.", "r²SCAN+rVV10 can choose the wrong magnetic order, or give one to a crystal that really has none."], "caution": "The crystal's structure or ground state is in some doubt; see the notes after the results.", "structure": {"cell": {"a": 11.278, "b": 9.477, "c": 9.207, "beta": 128.93}, "sites": [["In", "2a", 0, 0, 0], ["In", "4b", 0.0089, 0.3071, 0.3906], ["Pa", "2a", 0.4235, 0, 0.8329], ["Br", "2a", 0.0973, 0, 0.4582], ["Br", "2a", 0.2534, 0, -0.0435], ["Br", "2a", 0.6451, 0, 0.7848], ["Br", "4b", 0.1225, 0.3156, 0.1483], ["Br", "4b", 0.3636, 0.2777, 0.6638]], "relaxed_in": "r²SCAN+rVV10", "starting_structure": "a calculated one from the Alexandria database"}, "values": {"mean_charges_e": {"In": 0.75, "Pa": 2.31, "Br": -0.65}, "mean_basin_volumes_Å3": {"In": 31.5, "Pa": 20.8, "Br": 37.8}}, "ground_state": {"method": "r²SCAN+rVV10", "program": "our DFT code", "energy_above_hull_meV_per_atom": 43, "magnetic_order": "ferromagnetic", "kind_of_order_is_decided_in_this_method": false}, "notes_on_the_results": {"notes": ["The remaining notes are on the crystal's structure and ground state.", "The ground state's moments on protactinium are the spins alone, without the orbital moments that spin–orbit coupling brings. The real moments on protactinium, and their order, may be quite different, or they may vanish.", "The magnetic order is undecided, since the lowest states are too close to rank with confidence. The spins lie 7.4 Å or more apart and hardly couple, so they would be paramagnetic at all but the lowest temperatures."]}, "run_times": {"this_property": ["Our DFT code, r²SCAN+rVV10 single point with Bader charges (11 atoms, 128 k-points, spin-polarised): 78 s on 16 vCPUs (Intel Xeon)."]}}